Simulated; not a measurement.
{"formula": "Ag2(NO3)Cl", "space_group": "Pnma", "property": "elastic stiffness", "method": {"name": "r²SCAN, from the stresses under small strains with the atoms relaxed, at 0 K", "program": "dft", "known_error": "In our tests of r²SCAN on semiconductors and insulators without moments, the bulk modulus was typically 6% from the measured one (167 crystals), and the shear modulus 4%, mostly too high (57)."}, "notes": ["The remaining notes are on the crystal's structure and ground state.", "r²SCAN puts Cu's and Ag's filled d levels too high, so such a compound's gap is typically 0.8 to 1.5 eV too narrow, and can close."], "caution": "Some of these results are doubtful; see the notes after them.", "structure": {"cell": {"a": 6.508, "b": 5.068, "c": 12.649}, "sites": [["Ag", "4c", 0.1423, 0.25, 0.2495], ["Ag", "4c", 0.2429, 0.25, 0.969], ["N", "4c", 0.1476, 0.25, 0.6478], ["Cl", "4c", 0.3932, 0.25, 0.4113], ["O", "4c", 0.2968, 0.25, 0.7101], ["O", "8d", 0.0709, 0.036, 0.6165]], "relaxed_in": "r²SCAN", "starting_structure": "a measured one from the Crystallography Open Database"}, "values": {"bulk_modulus_GPa": null, "shear_modulus_GPa": null, "young_modulus_GPa": null, "poisson_ratio": null, "elastically_stable": null, "elastic_constants_GPa": null, "density_g_per_cm3": 4.99}, "ground_state": {"method": "r²SCAN", "program": "dft", "energy_above_hull_meV_per_atom": 1, "magnetic_order": "none"}, "notes_on_the_results": {"notes": ["A strain of about 1% moves atoms by up to 0.31 Å, too far for the stresses to be taken as linear in it, so there are no reliable elastic constants. The crystal is very soft along that motion, or unstable. Atoms of the site O2, counting that element's sites in the structure's order, move furthest, one of them roughly along [1−20], under the strain ε₃ = +1%, ε₆ = −1.5% (x along a and y in the plane of a and b).", "A linear fit to the stresses all the same gives, in GPa, C₁₁ = 42.3, C₁₂ = 33.1, C₁₃ = 34.9, C₂₂ = 64.8, C₂₃ = 32.8, C₃₃ = 42.6, C₄₄ = −7.7, C₅₅ = 15.5, C₆₆ = 2.4 (atoms relaxed under strains of about 1%, x along a and y in the plane of a and b). By those the crystal would be mechanically unstable, but such a fit can't show that it is. These numbers may be far off, and don't count as results."]}, "run_times": {"this_property": ["r²SCAN relaxation in a fixed cell for the elastic constants, 6 runs (28 atoms, 48 k-points): from 21 s (9 steps) to 65 s (8 steps) on 16 vCPUs, summing to 4.5 min."]}}